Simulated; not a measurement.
{"formula": "Hf3NiPd2Al3", "space_group": "P-62m", "property": "Bader charges", "method": {"name": "r²SCAN, with Bader's analysis of the density", "program": "our DFT code", "known_error": "In our tests on over 100 crystals, our DFT code's and VASP's mean charges of an element differed by 0.01 e in the median, and by about 0.3 e at most, in perchlorates, where our DFT code's match a calculation with all the electrons."}, "notes": ["A Bader charge is not an oxidation state: in a salt it's usually smaller, and in an alloy it also counts how the atoms share the space.", "Our own script averages the atoms' charges, and gives any maximum of the density on a bond between two like atoms of a non-metal or metalloid to those atoms.", "Electrons between the atoms, as in an electride, count as an atom's unless the density has a maximum there.", "The values leave out spin–orbit coupling."], "structure": {"cell": {"a": 7.07, "c": 3.469}, "sites": [["Hf", "3f", 0.3966, 0, 0], ["Ni", "1a", 0, 0, 0], ["Pd", "2d", "1/3", "2/3", 0.5], ["Al", "3g", 0.755, 0, 0.5]], "relaxed_in": "r²SCAN", "starting_structure": "a calculated one from the Open Quantum Materials Database"}, "values": {"mean_charges_e": {"Hf": 1.62, "Ni": -3.12, "Pd": -2.5, "Al": 1.09}, "mean_basin_volumes_Å3": {"Hf": 14.2, "Ni": 24.6, "Pd": 25.6, "Al": 10.5}}, "ground_state": {"method": "r²SCAN", "program": "our DFT code", "energy_above_hull_meV_per_atom": 4, "magnetic_order": "none"}, "run_times": {"this_property": ["Our DFT code, r²SCAN single point with Bader charges (9 atoms, 686 k-points): 54 s on 4 vCPUs (AMD EPYC)."]}}